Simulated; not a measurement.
{"formula": "Ag6TaVS8", "space_group": "P-4m2", "property": "lattice thermal conductivity", "of": {"temperature_K": 600}, "method": {"name": "the phonons' Boltzmann equation with three-phonon, four-phonon and isotope scattering, and wave-like tunnelling between branches, on forces from r²SCAN+rVV10", "program": "The DFT code, phono3py 4.13 and FourPhonon 1.3, with our own scripts for the force constants", "known_error": "In our tests near 300 K, some in PBEsol, crystals that were too anharmonic for this method or had imaginary modes came out at 0.3 to 4 times the measured value."}, "notes": ["Ta and V are ordered here on sites with like surroundings, over which a real sample may mix them at random. The conductivity is the ordered model's. Scattering by disorder is left out, so the disordered alloy's may be several times lower, above all where it mixes unlike masses.", "An element's sites are numbered in the order in which the structure lists them.", "Wavevectors q are in the reciprocal axes of the conventional cell.", "The values leave out spin–orbit coupling.", "The remaining notes are on the crystal's structure and ground state.", "r²SCAN+rVV10 puts Cu's and Ag's filled d levels too high, so such a compound's gap is typically 0.6 to 1.1 eV too narrow, and can close."], "caution": "Some of these results are doubtful; see the notes after them.", "structure": {"cell": {"a": 8.437, "c": 5.973}, "sites": [["Ag", "1a", 0, 0, 0], ["Ag", "1b", 0.5, 0.5, 0], ["Ag", "4i", 0.2479, 0.2479, 0.5], ["Ta", "1c", 0.5, 0.5, 0.5], ["V", "1d", 0, 0, 0.5], ["S", "4j", 0.2159, 0, 0.2827], ["S", "4k", 0.2738, 0.5, 0.2752]], "relaxed_in": "r²SCAN+rVV10", "starting_structure": "a calculated one from the Open Quantum Materials Database"}, "values": {"conductivity_W_per_m_K": null}, "ground_state": {"method": "r²SCAN+rVV10", "program": "dft", "energy_above_hull_meV_per_atom": 46, "magnetic_order": "none"}, "notes_on_the_results": {"notes": ["The conductivity isn't settled, since in displacements as large as thermal motion's at 600 K the cubic forces are 30.0% of the harmonic ones, and we trust force constants of the lattice at rest only up to 30%. The fitted force constants give no imaginary phonon.", "Its phonons' widths are on average 14.5% of their frequencies, where we trust this perturbation theory only up to 8%. Without four-phonon scattering, whose calculated rates are unsure once they are so high, the mean width would be 8.2%. The solution itself came to 0.57 W/(m K), as a mean over directions. That and the figures below may be far off, and count as no values. In our tests, crystals that were too anharmonic mostly came out at 0.4 to 0.9 times their measured conductivities, but CuI at 4 times. The force constants were fitted to the forces in 86 randomly displaced supercells, with Born charges found by perturbation theory with r²SCAN.", "By direction, the solution came to 0.55 W/(m K) in the plane of a and b, and 0.62 along c.", "The heat capacity is 1.52 MJ/(m³ K). In displacements as large as classical thermal motion's, the cubic forces are 30% of the harmonic ones. The strongest bonds set that figure, which says little of a loosely held atom. Over all the modes, most of which carry little heat, the phonons' widths are on average 14.5% of their frequencies, and would be 8.2% without four-phonon scattering. Four-phonon collisions make 57% of the scattering of those that carry the heat.", "Half of the heat is carried by phonons below 21 cm⁻¹, and nine tenths below 46, in a spectrum that reaches 408 and whose widest gap runs from 299 to 360. Half is carried by free paths of over 12 nm, in modes that hold 0.63% of the heat capacity. Half is carried by phonons that are faster than 1.6 km/s, and half by those that live longer than 7.3 ps. These medians follow whichever modes still carry the heat, so more scattering can raise them.", "By frequency, in steps of 10 cm⁻¹ from zero, the shares of the heat are 9, 32, 38, 6, 8 and 4%, with 3% above 60. By branch, counted from the lowest at each wavevector, the first 6 carry 26, 20, 12, 21, 3 and 1%, and the other 42 together 16%.", "These are the 8 modes with the largest shares of the heat on this mesh of 441 wavevectors, each with its number of equivalent wavevectors, its frequency, speed and lifetime, and their joint share: branch 4 at q = (1/7, 0, 0), ×4, 17 cm⁻¹, 2.8 km/s, 18 ps, 5.9%; branch 4 at q = (1/7, 0, 1/9), ×8, 23 cm⁻¹, 2.8 km/s, 9.8 ps, 5.6%; branch 2 at q = (1/7, 0, 0), ×4, 12 cm⁻¹, 2.1 km/s, 28 ps, 4.9%; branch 4 at q = (0, 0, 1/9), ×2, 21 cm⁻¹, 3.3 km/s, 17 ps, 4.2%; branch 1 at q = (1/7, 0, 1/9), ×8, 13 cm⁻¹, 1.8 km/s, 17 ps, 4.2%; branch 3 at q = (1/7, 1/7, 1/9), ×8, 20 cm⁻¹, 2.1 km/s, 11 ps, 3.2%; branch 1 at q = (1/7, 0, 0), ×4, 6 cm⁻¹, 1.1 km/s, 64 ps, 3.2%; branch 1 at q = (2/7, 1/7, 1/9), ×16, 18 cm⁻¹, 1.6 km/s, 11 ps, 3.0%. The modes nearest Γ also stand for the longer waves that the mesh misses, so their shares, and those of the lowest frequencies, depend on the mesh. The four-phonon rates are sampled at random, so the lifetime and share of a mode that is scattered mostly that way can be far off.", "It would be 117% higher without four-phonon scattering, the same with one isotope of each element, and the same by relaxation times. The rise without four-phonon scattering is more than those collisions' share suggests, partly since it rests on modes with little other scattering, which are sampled coarsely. Tunnelling between modes gives 33% of it, or 0.19 W/(m K), which is left out of the shares of the heat above. Our own correction for the longest sound waves, which phono3py's mesh samples poorly, gives 11% of the conductivity. In grains of 100 nm, whose walls scatter every phonon, it is 0.50 W/(m K), or 88% as much. That includes 0.19 W/(m K) of tunnelling, which was calculated again with the walls' scattering added to the modes' widths. Of the heat in those grains, tunnelling aside, half is carried below 23 cm⁻¹ and nine tenths below 48, and the lowest three branches carry 57%. With tunnelling, the conductivity within such a grain is 0.48 W/(m K) along a, 0.48 along b and 0.54 along c. Tunnelling isn't calculated again for the mean values without four-phonon scattering and with one isotope of each element, but is held at 0.19 W/(m K).", "By the fitted force constants, the lowest optical mode at Γ is 13 cm⁻¹, moving the atoms mostly perpendicular to c, with 86% of its kinetic energy on Ag (86% on Ag3) and 14% on S; and the lowest mode of the waves that double the cell, at A, is 13 cm⁻¹, with 86% of its kinetic energy on Ag (42% on Ag3 and 25% on Ag2) and 14% on S. Under 40 cm⁻¹ the fit can be off by tens of cm⁻¹, and can hide a weak instability. A mode can be low because its atoms are heavy, so these shares needn't show which atom is held most loosely.", "At 600 K its phonons are strongly damped. Heat then also shifts their frequencies, which is left out, and can change the value by a third or more.", "A separate calculation of its harmonic spectrum, by frozen waves, found no imaginary mode at its own wavevectors."]}, "run_times": {"this_property": ["Drawing of randomly displaced supercells: 2 s on 4 vCPUs (Intel Xeon).", "r²SCAN+rVV10 single point, 90 runs: from 10 s (64 atoms, 4 k-points) to 42 s (80 atoms, 9 k-points) on 16 vCPUs (AMD EPYC), summing to 30 min.", "r²SCAN DFPT permittivity and Born charges with their ground state (16 atoms, 54 k-points, further k-points of its own for the field's response): 21 s on 16 vCPUs (AMD EPYC).", "phono3py and FourPhonon, phonon Boltzmann transport with three-phonon scattering and randomly sampled four-phonon processes, after a fit of force constants to given forces (16 atoms, 441 three-phonon q-points): 2.4 min on 16 vCPUs (Intel Xeon).", "Together these used 8.9 vCPU-hours."]}}